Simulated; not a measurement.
{"formula": "NiGeF6", "space_group": "P-31c", "property": "phonon spectrum", "method": {"name": "harmonic phonons by finite displacements in r²SCAN+U", "program": "The DFT code for the forces and phonopy 4.13 for the interpolation, with our own scripts for the force constants and sums", "known_error": "In our tests of r²SCAN on magnetic insulators, mostly with a U, the highest optical frequency at Γ, without any longitudinal shift, was typically 1% from the measured one and at worst 35% (17 crystals), and the entropy, which lacks the spins' part, up to 22% too low (4)."}, "notes": ["The force constants are from frozen waves at 4 distinct wavevectors, on a superlattice that is at least 9 Å across.", "The LO–TO splitting is from Born charges and ε∞ found by perturbation theory with PBEsol+U, on the crystal as relaxed in PBEsol+U, with a U of 6.2 eV on Ni, so the longitudinal modes and the highest frequency are less sure than the rest.", "On a superlattice under 10 Å across the displacements may be off by 5% or more, since it has few of the long waves on which they rest.", "The sums over the modes are given whether or not the crystal survives to each temperature, and leave out anharmonicity, thermal expansion and the spins' part.", "An instability between the calculated wavevectors could be missed, as could a weak one to a uniform strain.", "The Debye temperature is that of a Debye spectrum with the same mean frequency, and can lie far from the usual one, which rests on the sound waves.", "The dispersion's lines are in the reciprocal axes of the conventional cell, and run from Γ up to the wave that doubles the primitive cell. A point with * is interpolated, which is least sure for the lowest branches, and can make a real mode imaginary. At ζ = 0 the longitudinal modes have their shift for that direction. On a superlattice under 10 Å across, a low mode with * can be off by half or more, as one was in our test of HfVGe.", "The remaining notes are on the crystal's structure and ground state.", "In our tests on five chlorides and bromides, the gap in r²SCAN with a U was up to 1.5 eV too narrow. We have tested no fluoride, whose gap may be several eV too narrow.", "r²SCAN+U can choose the wrong magnetic order, or give one to a crystal that really has none."], "caution": "The crystal's structure or ground state is in some doubt; see the notes after the results.", "structure": {"cell": {"a": 4.785, "c": 8.95}, "sites": [["Ni", "2c", "1/3", "2/3", 0.25], ["Ge", "2b", 0, 0, 0], ["F", "12i", 0.011, 0.313, 0.1166]], "relaxed_in": "r²SCAN+U (U = 2.4 eV on Ni)", "starting_structure": "a calculated one from the Alexandria database"}, "values": {"has_imaginary_modes": false, "highest_frequency_cm-1": 688, "optical_frequencies_at_gamma_cm-1": [111, 111, 126, 126, 162, 168, 180, 180, 208, 208, 210, 228, 228, 231, 231, 253, 253, 256, 272, 277, 332, 349, 349, 354, 354, 359, 360, 361, 361, 376, 376, 378, 378, 471, 471, 487, 487, 579, 579, 587, 587, 587, 646, 649, 688], "frequencies_at_zone_boundary_cm-1": {"A": [64, 64, 64, 64, 98, 98, 158, 158, 158, 158, 203, 203, 223, 223, 223, 223, 240, 240, 240, 240, 270, 270, 342, 342, 344, 344, 353, 353, 353, 353, 369, 369, 376, 376, 376, 376, 479, 479, 479, 479, 583, 583, 583, 583, 647, 647, 688, 688], "M": [79, 99, 111, 117, 134, 138, 141, 161, 162, 171, 177, 178, 184, 188, 203, 224, 232, 243, 245, 268, 271, 280, 292, 311, 317, 322, 338, 347, 358, 361, 373, 374, 384, 395, 416, 421, 480, 481, 487, 569, 578, 579, 588, 590, 597, 635, 643, 669], "L": [95, 95, 113, 113, 132, 132, 155, 155, 164, 164, 169, 169, 192, 192, 215, 215, 244, 244, 249, 249, 271, 271, 302, 302, 323, 323, 348, 348, 353, 353, 382, 382, 386, 386, 415, 415, 481, 481, 515, 515, 583, 583, 589, 589, 636, 636, 645, 645]}, "dispersion_cm-1": {"(ζ, 0, 0)": {"ζ = 0": [0, 0, 0, 111, 113, 126, 126, 162, 168, 180, 180, 208, 210, 222, 228, 231, 231, 233, 253, 253, 256, 272, 277, 332, 349, 349, 354, 359, 360, 361, 361, 369, 376, 376, 378, 408, 471, 471, 487, 487, 579, 583, 587, 587, 646, 649, 670, 688], "ζ = 1/4*": [51, 69, 88, 112, 120, 128, 133, 162, 168, 170, 177, 193, 203, 205, 210, 229, 233, 241, 257, 257, 258, 275, 284, 324, 324, 336, 347, 355, 358, 360, 365, 367, 386, 388, 407, 411, 479, 479, 483, 514, 583, 584, 585, 588, 640, 645, 651, 670], "ζ = 1/2": [79, 99, 111, 117, 134, 138, 141, 161, 162, 171, 177, 178, 184, 188, 203, 224, 232, 243, 245, 268, 271, 280, 292, 311, 317, 322, 338, 347, 358, 361, 373, 374, 384, 395, 416, 421, 480, 481, 487, 569, 578, 579, 588, 590, 597, 635, 643, 669]}, "(ζ, ζ, 0)": {"ζ = 0": [0, 0, 0, 111, 113, 126, 126, 162, 168, 180, 180, 208, 210, 222, 228, 231, 231, 233, 253, 253, 256, 272, 277, 332, 349, 349, 354, 359, 360, 361, 361, 369, 376, 376, 378, 408, 471, 471, 487, 487, 579, 583, 587, 587, 646, 649, 670, 688], "ζ = 1/3*": [103, 115, 116, 116, 130, 130, 135, 159, 159, 168, 168, 173, 195, 195, 213, 213, 220, 256, 256, 260, 270, 270, 295, 298, 321, 326, 343, 349, 349, 363, 363, 373, 396, 396, 415, 415, 484, 484, 518, 518, 580, 588, 589, 589, 635, 639, 639, 642], "ζ = 1/2": [79, 99, 111, 117, 134, 138, 141, 161, 162, 171, 177, 178, 184, 188, 203, 224, 232, 243, 245, 268, 271, 280, 292, 311, 317, 322, 338, 347, 358, 361, 373, 374, 384, 395, 416, 421, 480, 481, 487, 569, 578, 579, 588, 590, 597, 635, 643, 669]}, "(0, 0, ζ)": {"ζ = 0": [0, 0, 0, 111, 111, 126, 126, 162, 168, 180, 180, 208, 208, 228, 228, 230, 231, 231, 253, 253, 256, 272, 331, 332, 349, 349, 354, 354, 359, 360, 361, 364, 376, 376, 378, 378, 471, 471, 487, 487, 579, 579, 587, 587, 646, 649, 685, 688], "ζ = 1/4*": [33, 33, 51, 92, 92, 136, 141, 141, 172, 172, 186, 214, 214, 220, 228, 228, 232, 232, 249, 249, 263, 273, 335, 335, 351, 351, 352, 353, 354, 354, 366, 368, 376, 376, 377, 377, 473, 473, 484, 484, 580, 580, 586, 586, 646, 648, 686, 688], "ζ = 1/2": [64, 64, 64, 64, 98, 98, 158, 158, 158, 158, 203, 203, 223, 223, 223, 223, 240, 240, 240, 240, 270, 270, 342, 342, 344, 344, 353, 353, 353, 353, 369, 369, 376, 376, 376, 376, 479, 479, 479, 479, 583, 583, 583, 583, 647, 647, 688, 688]}}, "density_of_states": {"bin_width_cm-1": 40, "percent_of_modes": [0, 2, 7, 8, 11, 8, 11, 4, 12, 10, 4, 2, 5, 1, 8, 3, 5, 0]}, "mean_frequency_cm-1": 331, "mean_frequency_by_element_cm-1": {"Ni": 223, "Ge": 315, "F": 352}, "debye_temperature_of_the_mean_frequency_K": 635, "widest_gap_cm-1": 48, "branch_groups": [{"branches": 36, "range_cm-1": [0, 423], "kinetic_energy_percent": {"F": 71, "Ni": 16, "Ge": 13}}, {"branches": 4, "range_cm-1": [471, 569], "kinetic_energy_percent": {"F": 98}}, {"branches": 8, "range_cm-1": [578, 688], "kinetic_energy_percent": {"F": 83, "Ge": 17}}], "zero_point_energy_meV_per_atom": 61.5, "vibrational_free_energy_meV_per_atom": {"50 K": 61, "100 K": 60, "200 K": 51, "298 K": 34, "600 K": -54, "1000 K": -228}, "vibrational_entropy_J_per_K_mol_atoms": {"50 K": 1.0, "100 K": 4.5, "200 K": 12.8, "298 K": 20.0, "600 K": 35.3, "1000 K": 47.5}, "isochoric_heat_capacity_J_per_K_mol_atoms": {"50 K": 2.6, "100 K": 8.1, "200 K": 16.0, "298 K": 19.8, "600 K": 23.4, "1000 K": 24.4}, "isochoric_specific_heat_at_298_K_J_per_g_K": 0.645, "mean_on_site_force_constant_N_per_m": {"Ni": 209, "Ge": 582, "F": 169}, "rms_displacement_along_one_axis_at_298_K_Å": {"Ni": 0.077, "Ge": 0.069, "F": 0.095}, "rms_displacement_along_one_axis_at_0_K_Å": {"Ni": 0.041, "Ge": 0.035, "F": 0.058}, "rms_displacement_by_axis_at_298_K_Å": {"Ni": {"c": 0.074, "perpendicular to c": 0.079}, "Ge": {"c": 0.066, "perpendicular to c": 0.071}, "F": {"c": 0.096, "perpendicular to c": 0.095}}}, "ground_state": {"method": "r²SCAN+U", "program": "dft", "energy_above_hull_meV_per_atom": 15, "magnetic_order": "antiferromagnetic"}, "notes_on_the_results": {"notes": ["The optical frequencies at Γ are without the shift of the longitudinal modes, which takes none above the highest.", "The zone's boundary is listed only where a wave doubles the cell. The softest mode there has 51% of its kinetic energy on F, 29% on Ge and 20% on Ni, and moves the atoms mostly perpendicular to c.", "The forces are those of its calculated antiferromagnetic order at 0 K.", "The remaining notes are on the crystal's structure and ground state.", "The crystal lies 15 meV per atom above another structure of this formula, one built by analogy with a form of NiSnF₆, in space group R-3."]}, "run_times": {"this_property": ["r²SCAN+U single point (16 atoms, 96 k-points, spin-polarised): 16 s on 4 vCPUs (AMD EPYC).", "r²SCAN+U single point, 42 runs (spin-polarised): from 20 s (16 atoms, 96 k-points) to 2.7 min (32 atoms, 48 k-points) on 16 vCPUs, summing to 44 min.", "PBEsol+U single point, 2 runs (16 atoms, spin-polarised): 7 s (75 k-points) and 17 s (320 k-points) on 4 vCPUs (AMD EPYC).", "PBEsol+U relaxation (16 atoms, 75 k-points, spin-polarised, 6 steps): 12 s on 4 vCPUs (AMD EPYC).", "PBEsol+U single point with band energies (16 atoms, 320 k-points, bands at 69 k-points, spin-polarised): 18 s on 16 vCPUs (Intel Xeon).", "PBEsol+U single point with band energies (16 atoms, 320 k-points, bands at 10 k-points, spin-polarised): 30 s on 4 vCPUs (AMD EPYC).", "PBEsol+U DFPT permittivity and Born charges with their ground state (16 atoms, 75 k-points, further k-points of its own for the field's response, spin-polarised): 35 s on 16 vCPUs (Intel Xeon).", "phonopy, phonon spectrum and thermal properties from given force constants (16 atoms): 6 s on 4 vCPUs (AMD EPYC).", "phonopy, phonon density of states from given force constants (16 atoms): 3 s on 4 vCPUs (AMD EPYC).", "phonopy, phonon dispersion from given force constants (16 atoms): 2 s on 4 vCPUs (AMD EPYC).", "Together these used 12 vCPU-hours."]}}